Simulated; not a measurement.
{"formula": "BaSm2PtO5", "space_group": "P4/mbm", "property": "point defect", "of": {"defect": "N on O's site", "site": ["O", "8k", 0.3603, 0.8603, 0.256]}, "method": {"name": "HSE06 supercell at one k-point, with the atoms held where r²SCAN left them after a search in PBEsol, and corrected for its size", "program": "VASP 6.6.1, with our DFT code for the band gap and the permittivities, and pydefect 0.10.1 for the correction"}, "notes": ["Each charge's spin was chosen at a k-point that splits degenerate levels, and in PBEsol unless another came close there, so a higher one may be the true one. Only the nearest neighbours are listed, so longer bonds may be left out.", "In such a compound of Pt, HSE06's gap may be too wide as well as too narrow, and the levels' depths err with it.", "The remaining notes are on the crystal's structure and ground state.", "Sm is calculated as trivalent, with its 4f electrons held in the core, so their moment and levels are left out. Its PAW file is pslibrary's, regenerated with an added f projector that was set by agreement with VASP.", "Sm's empty 4f level may really lie below the conduction band, and narrow the gap.", "The gap in r²SCAN is usually too narrow, unless a real 4f level lies inside it.", "With spin–orbit coupling a gap in r²SCAN is usually too narrow, so it needn't be nearer the real one than the gap without.", "The ground state's values with spin–orbit coupling are our DFT code's without it, plus the changes that VASP finds in r²SCAN, since our DFT code can't add it with our PAW files that hold 4f electrons in the core."], "caution": "The crystal's structure or ground state is in some doubt; see the notes after the results.", "structure": {"cell": {"a": 6.683, "c": 5.915}, "sites": [["Ba", "2a", 0, 0, 0], ["Sm", "4h", 0.1734, 0.6734, 0.5], ["Pt", "2d", 0, 0.5, 0], ["O", "2b", 0, 0, 0.5], ["O", "8k", 0.3603, 0.8603, 0.256]], "relaxed_in": "r²SCAN", "starting_structure": "a measured one from the Crystallography Open Database"}, "values": {"host_band_gap_eV": 3.9, "stable_charges": [1, 0, -1], "transition_levels": [{"charges": "+1/0", "above_valence_band_eV": 0.91, "below_conduction_band_eV": 2.99}, {"charges": "0/-1", "above_valence_band_eV": 1.51, "below_conduction_band_eV": 2.38}]}, "ground_state": {"method": "r²SCAN", "program": "our DFT code", "energy_above_hull_meV_per_atom": 0, "magnetic_order_without_4f_moments": "none"}, "notes_on_the_results": {"notes": ["Charges from +1 to −1 were calculated, in a supercell of 72 atoms whose images lie 11.1 Å apart. There, at one mean-value k-point, away from Γ, VASP relaxed ten defect structures with PBEsol, and then, with r²SCAN, the best at each charge that the defect held. A relaxation stops, often at its first step in the second functional, once it is predicted to gain under 4 meV more in the first or 8 meV in the second, and that gain is counted. One that runs out of steps may have up to 50 meV left. The size correction (after Kumagai and Oba) uses a static permittivity of 23 to 24 by axis. Of two sites it is on the one that is lowest at a charge of −1, by 1.15 eV in PBEsol. Its other charges were started only there, and on another site its levels may differ.", "VASP then ran HSE06 on four of the defect's structures and on the perfect cell, with the atoms held. Those are the states that were stable in r²SCAN or might become so, and the hybrid hasn't tested any other charge. The valence-band top is the perfect cell's highest level, moved by r²SCAN's step from its k-point to the true top, and the gap of 3.9 eV is HSE06's by our DFT code. These values leave out spin–orbit coupling, which narrows the ground state's gap by 0.14 eV. The 4f electrons of Sm are held in the core, so any band edge, level or trapping that they would bring is left out.", "As the Fermi level rises through the gap, the defect's charge goes from +1 to 0, then −1. (+1/0) lies 0.91 eV above the valence-band top and 2.99 eV below the conduction-band bottom. (0/−1) lies 1.51 eV above the valence-band top and 2.38 eV below the conduction-band bottom.", "Counting from the valence-band top, the study from r²SCAN's energies, in the same gap, has (+1/0) at 1.07 eV; (0/−1) at 1.64 eV.", "At a charge of −1, it has 1 Pt at 1.98 Å, 3 Sm at 2.23 to 2.55 Å and 2 Ba at 2.92 Å, where O had 1 Pt at 2.01 Å, 3 Sm at 2.28 to 2.55 Å and 2 Ba at 2.99 Å. At a charge of 0, with one unpaired electron and 81% of the atoms' spin on one N and one Pt, it has 1 Pt at 1.91 Å and 3 Sm at 2.32 to 2.62 Å, where O had 1 Pt at 2.01 Å and 3 Sm at 2.28 to 2.55 Å. At a charge of +1, with two unpaired electrons and 82% of the atoms' spin on one N and one Pt, it has 1 Pt at 1.83 Å and 3 Sm at 2.44 to 2.75 Å, where O had 1 Pt at 2.01 Å and 3 Sm at 2.28 to 2.55 Å.", "The remaining notes are on the crystal's structure and ground state.", "The ground state's band edges weren't searched for again with spin–orbit coupling, so its gap with that may be too wide."], "on_the_method": {"known_error": "Only two deep acceptors' levels were checked, which were 0.06 and 0.13 eV deeper than measured."}}, "run_times": {"this_property": ["Our DFT code, r²SCAN single point (18 atoms, 36 k-points): 8 s on 4 vCPUs (AMD EPYC).", "Our DFT code, HSE06 single point with band energies (18 atoms, 36 k-points, bands at 3 k-points): 2.1 min on 16 vCPUs (AMD EPYC).", "Our DFT code, r²SCAN single point with band energies (18 atoms, 5×5×5 k-mesh, bands at 4 k-points): 15 s on 4 vCPUs (AMD EPYC).", "Our DFT code, r²SCAN DFPT Γ-point phonons, permittivity and Born charges with their ground state (18 atoms, 36 k-points, 128-point k-mesh for the field's response in a reduced basis): 4.1 min on 16 vCPUs (AMD EPYC).", "pydefect, finite-size charge corrections, 17 runs: 2 to 3 s each on 4 vCPUs, summing to 38 s.", "Its runs, timed or not, include those on the perfect crystal, and the semilocal search for the defect's structures."]}}